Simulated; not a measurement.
{"material": "amorphous SiO₂/largely crystalline HfO₂ with an oxide layer of 75% Nb and 25% Ca", "family": "dipole layers between amorphous silica and largely crystalline hafnia", "design": {"dopant": "Ca", "codopant": "Nb", "share": 75}, "added_cations_1e14_per_cm2": {"Ca": 1.81, "Nb": 5.44}, "method": "Learned potentials made this structure. NEP89 quenched the two films, and PET-MAD relaxed them, and then, with every mass set to 25 u, melted the middle of the stack at 5000 K, held it at 3200 K for 4.5 ps, cooled it to 1400 K in 9 ps and then to 100 K, and relaxed it. r²SCAN at 500 eV (PAW, Γ point, dipole correction) then relaxed it for up to 12 steps, towards 0.12 eV/Å. Atoms tagged 0 stayed where the potentials put them, and those tagged 2 moved as one body. The undoped stacks' and crystalline oxides' values were calculated beforehand in the DFT code, with the same PAW files. A threshold shift is the vacuum step of a blank, which is the same stack with a layer of HfO₂, less this stack's.", "check_against_measurements": "This method missed its check: for six elements, differences between mean shifts were 0.32 V off, where 0.25 was allowed and predicting no change gives 0.44. That supports a large change's direction, and not its size. The other quantities are unchecked. No measured shift was compared for Ca. No measured shift was compared for Nb.", "limits": "There is no silicon channel, gate metal or fixed charge, and the layer was put at the interface by hand. The potentials have no explicit long-range electrostatics. PET-MAD's energies favour large dipoles more than r²SCAN's do, so it probably exaggerates differences between layers. The slab's free faces can set its gap. The melt's height is fixed by an assumed volume for each oxide, which the added thickness mostly repeats.", "note": "This is one small glass. Its step scatters from glass to glass by 0.6 to 1.2 V, depending on the layer, so only the mean of many is a prediction. A state's shares are as the DFT code divides it among the atoms, and another division would give other shares.", "zero_of_the_shifts": "The blank only adds HfO₂ to HfO₂, which should shift nothing, yet its vacuum step lies 0.26 ± 0.05 V from that of the stack with no layer, for an unknown cause. So the zero of these shifts is unsure by about that much, and those from the blank were mostly more negative than the measured ones.", "threshold_shift_of_all_cells_V": {"mean": -0.289, "standard_error": 0.073, "cells": 126, "mean_from_the_stack_with_no_layer": -0.029}, "r2SCAN": {"vacuum_step_hafnia_less_silica_eV": -0.948, "slab_gap_eV": 3.236, "highest_filled_state_shares": {"O": 0.95, "Si": 0.0, "Hf": 0.04, "Nb": 0.0, "Ca": 0.0}, "lowest_empty_state_shares": {"O": 0.3, "Si": 0.02, "Hf": 0.01, "Nb": 0.66, "Ca": 0.0}, "threshold_shift_V": -0.877, "largest_force_left_eV_per_angstrom": 0.123, "dopants": {"Ca": {"effective_coordination_number": 4.15, "oxygen_bond_angstrom": 2.328, "share_of_its_oxygens_on_Si": 0.4, "share_of_its_oxygens_on_Hf": 0.5}, "Nb": {"effective_coordination_number": 4.93, "oxygen_bond_angstrom": 1.925, "share_of_its_oxygens_on_Si": 0.22, "share_of_its_oxygens_on_Hf": 0.67}}, "Si_O_Si_bridges": 43, "oxygens_on_one_Si": 10, "O_O_bonds": 0}, "structure_from_the_learned_potentials": {"cell_angstrom": [10.5, 10.5, 30.0], "elements": "O Si O O O O O O Si Si O O O Si O O O Si O O Si O O O Si Si O Si Si Si Si O O O O O O Si Si O Si O Si O O O O O Si Si O O O Si O O O Si O O Si O Si O O Si Si O O O O O Hf O O O Hf O O O O O O O O O Hf O Hf O O O O O O O Hf O O O O O Hf O Hf O O O Hf O Hf Hf Hf O O O Hf O Hf Hf O O O Hf Hf O Hf O Hf O O Hf O O O Hf O Hf Hf Hf O Hf O O Nb O O O Ca O O O Ca Nb O Nb O O O Nb Nb O O O O O Nb O O", "tags": "1100001100011111010100011011000110001000100101011100010010010101011010002121112222112222121221221112211112122222121211112112212221221111121221111111111111111111111111111", "positions_angstrom": [[0.901, 5.563, 10.346], [0.751, 1.296, 9.528], [7.84, 9.416, 5.908], [8.157, 5.403, 7.697], [1.144, 0.239, 6.154], [3.814, 4.537, 5.895], [6.764, 9.092, 10.713], [6.668, 1.0, 9.99], [5.002, 1.686, 6.43], [2.759, 5.348, 6.858], [5.724, 2.92, 5.684], [8.393, 10.435, 12.642], [4.376, 10.266, 10.141], [7.339, 9.343, 12.254], [6.905, 5.559, 12.177], [4.744, 7.131, 12.572], [7.448, 3.324, 9.205], [10.024, 6.433, 10.545], [1.737, 1.59, 8.276], [3.109, 9.673, 12.411], [8.158, 5.497, 6.069], [0.932, 2.723, 5.956], [3.029, 6.828, 6.276], [9.008, 5.296, 9.949], [10.147, 0.608, 17.632], [9.995, 9.21, 8.96], [9.991, 8.034, 10.154], [0.993, 4.02, 10.924], [6.322, 9.556, 6.474], [4.019, 7.942, 6.892], [8.679, 4.283, 8.747], [5.15, 5.785, 10.29], [8.455, 5.663, 14.236], [1.177, 5.092, 6.756], [6.14, 9.698, 8.092], [0.122, 8.522, 5.911], [0.377, 4.059, 12.405], [4.744, 5.787, 8.754], [5.435, 4.437, 6.138], [9.903, 0.354, 9.009], [5.323, 5.767, 11.905], [5.652, 0.36, 5.813], [0.051, 3.935, 6.534], [4.562, 4.334, 12.406], [9.838, 3.474, 7.929], [5.044, 3.098, 10.154], [8.956, 8.503, 7.947], [1.768, 0.528, 10.579], [3.248, 0.267, 11.218], [6.187, 2.363, 9.298], [4.578, 7.365, 8.328], [5.369, 8.294, 6.06], [9.338, 4.465, 5.58], [8.164, 6.382, 12.811], [8.583, 6.984, 5.669], [2.973, 9.179, 6.801], [0.283, 2.705, 10.211], [1.333, 9.26, 6.758], [5.412, 1.902, 7.975], [2.564, 3.703, 10.848], [9.041, 8.372, 6.326], [7.716, 7.904, 12.88], [1.845, 1.586, 6.657], [3.389, 9.227, 17.135], [5.596, 4.886, 7.701], [3.995, 3.227, 11.331], [5.964, 10.069, 9.682], [3.397, 1.702, 6.247], [2.715, 1.585, 16.657], [3.217, 5.222, 8.44], [0.969, 8.95, 8.315], [6.674, 5.241, 5.44], [6.463, 7.731, 24.134], [1.512, 7.637, 18.949], [10.42, 5.992, 24.507], [1.319, 5.802, 20.746], [5.089, 7.925, 16.936], [0.009, 1.996, 16.939], [2.362, 9.489, 24.554], [5.166, 9.48, 24.503], [2.68, 4.233, 22.73], [10.461, 4.244, 22.544], [9.379, 9.529, 20.939], [4.178, 2.474, 20.88], [2.362, 5.983, 24.548], [7.936, 0.734, 22.743], [6.462, 0.732, 24.13], [7.608, 9.485, 24.56], [0.21, 4.1, 20.374], [10.467, 0.736, 22.547], [9.075, 7.931, 18.953], [10.412, 2.496, 24.498], [2.686, 0.734, 22.739], [4.048, 7.876, 15.097], [5.217, 7.726, 22.545], [7.939, 7.738, 22.749], [2.708, 9.34, 19.149], [9.245, 2.464, 20.958], [4.224, 0.063, 14.886], [5.209, 4.23, 22.538], [2.356, 2.488, 24.549], [1.199, 2.398, 20.323], [5.293, 0.743, 20.405], [9.248, 0.995, 18.998], [1.488, 3.347, 16.8], [10.469, 7.75, 22.554], [8.318, 5.747, 17.149], [7.933, 4.24, 22.737], [3.8, 5.983, 23.021], [7.603, 2.485, 24.549], [9.051, 5.988, 23.033], [1.212, 4.237, 24.127], [2.625, 5.938, 19.303], [5.215, 0.727, 22.542], [6.546, 9.462, 20.313], [5.165, 5.976, 24.499], [5.458, 7.708, 20.4], [3.764, 1.712, 11.985], [0.033, 7.862, 20.435], [8.11, 6.124, 19.14], [5.161, 2.484, 24.496], [6.549, 5.923, 20.435], [5.439, 5.903, 16.963], [1.218, 7.738, 24.137], [1.213, 0.737, 24.132], [4.059, 4.454, 18.742], [3.802, 9.484, 23.026], [7.608, 5.981, 24.558], [9.046, 2.489, 23.024], [4.03, 5.935, 20.883], [10.418, 9.496, 24.518], [3.796, 2.484, 23.019], [1.418, 9.528, 20.726], [6.669, 7.589, 15.552], [4.066, 9.414, 20.841], [7.596, 9.523, 18.508], [0.31, 4.583, 15.738], [6.458, 4.233, 24.126], [0.221, 0.67, 20.5], [9.055, 9.489, 23.038], [2.687, 7.736, 22.742], [5.257, 4.177, 20.405], [9.036, 4.145, 19.126], [9.312, 6.114, 20.819], [7.881, 2.533, 19.495], [6.799, 1.008, 18.915], [9.594, 6.404, 12.091], [5.344, 2.068, 16.699], [3.596, 2.296, 14.401], [9.022, 10.201, 16.881], [6.507, 3.778, 18.667], [6.288, 4.158, 15.497], [8.143, 0.508, 14.758], [10.41, 3.579, 14.203], [6.042, 9.737, 17.134], [5.072, 3.956, 17.036], [4.063, 7.591, 18.886], [5.996, 9.702, 13.186], [4.004, 0.511, 18.855], [7.214, 5.836, 15.736], [4.39, 8.834, 13.602], [3.411, 3.985, 16.15], [6.629, 7.666, 18.537], [0.914, 10.454, 18.43], [1.417, 2.574, 14.542], [6.668, 2.564, 20.892], [4.174, 0.487, 16.797], [1.362, 4.486, 18.489], [8.983, 2.515, 14.379]]}, "structure_after_r2SCAN": {"cell_angstrom": [10.5, 10.5, 30.0], "elements": "O Si O O O O O O Si Si O O O Si O O O Si O O Si O O O Si Si O Si Si Si Si O O O O O O Si Si O Si O Si O O O O O Si Si O O O Si O O O Si O O Si O Si O O Si Si O O O O O Hf O O O Hf O O O O O O O O O Hf O Hf O O O O O O O Hf O O O O O Hf O Hf O O O Hf O Hf Hf Hf O O O Hf O Hf Hf O O O Hf Hf O Hf O Hf O O Hf O O O Hf O Hf Hf Hf O Hf O O Nb O O O Ca O O O Ca Nb O Nb O O O Nb Nb O O O O O Nb O O", "tags": "1100001100011111010100011011000110001000100101011100010010010101011010002121112222112222121221221112211112122222121211112112212221221111121221111111111111111111111111111", "positions_angstrom": [[0.9, 5.555, 10.392], [0.75, 1.293, 9.529], [7.84, 9.416, 5.908], [8.157, 5.403, 7.697], [1.144, 0.239, 6.154], [3.814, 4.537, 5.895], [6.71, 9.017, 10.746], [6.744, 0.932, 9.947], [5.002, 1.686, 6.43], [2.759, 5.348, 6.858], [5.724, 2.92, 5.684], [8.268, 10.264, 12.726], [4.382, 10.266, 10.128], [7.193, 9.189, 12.34], [6.862, 5.425, 12.184], [4.674, 6.996, 12.498], [7.448, 3.324, 9.205], [10.009, 6.416, 10.586], [1.737, 1.59, 8.276], [3.025, 9.529, 12.323], [8.158, 5.497, 6.069], [0.932, 2.723, 5.956], [3.029, 6.828, 6.276], [9.014, 5.288, 9.947], [9.815, 0.016, 17.612], [9.995, 9.21, 8.96], [9.992, 8.014, 10.159], [1.055, 4.002, 10.925], [6.322, 9.556, 6.474], [4.019, 7.942, 6.892], [8.679, 4.283, 8.747], [5.18, 5.694, 10.263], [8.36, 5.42, 14.246], [1.177, 5.092, 6.756], [6.14, 9.698, 8.092], [0.122, 8.522, 5.911], [0.58, 4.039, 12.455], [4.744, 5.787, 8.754], [5.435, 4.437, 6.138], [9.903, 0.354, 9.009], [5.289, 5.647, 11.88], [5.652, 0.36, 5.813], [0.051, 3.935, 6.534], [4.507, 4.258, 12.391], [9.838, 3.474, 7.929], [5.095, 2.958, 10.235], [8.956, 8.503, 7.947], [1.748, 0.479, 10.55], [3.217, 0.179, 11.199], [6.221, 2.307, 9.304], [4.578, 7.365, 8.328], [5.369, 8.294, 6.06], [9.338, 4.465, 5.58], [8.099, 6.246, 12.865], [8.583, 6.984, 5.669], [2.973, 9.179, 6.801], [0.287, 2.699, 10.229], [1.333, 9.26, 6.758], [5.412, 1.902, 7.975], [2.606, 3.626, 10.732], [9.041, 8.372, 6.326], [7.607, 7.753, 12.964], [1.845, 1.586, 6.657], [3.003, 8.671, 17.099], [5.596, 4.886, 7.701], [3.983, 3.119, 11.345], [5.974, 10.025, 9.698], [3.397, 1.702, 6.247], [2.368, 0.998, 16.659], [3.217, 5.222, 8.44], [0.969, 8.95, 8.315], [6.674, 5.241, 5.44], [6.066, 7.105, 24.128], [1.126, 7.019, 18.937], [10.022, 5.366, 24.501], [0.916, 5.202, 20.727], [4.71, 7.344, 16.853], [-0.355, 1.267, 16.647], [1.964, 8.863, 24.548], [4.768, 8.854, 24.497], [2.282, 3.607, 22.724], [10.063, 3.618, 22.538], [8.98, 8.942, 20.876], [3.801, 1.845, 20.864], [1.964, 5.357, 24.542], [7.538, 0.108, 22.737], [6.064, 0.106, 24.124], [7.21, 8.859, 24.554], [-0.168, 3.481, 20.388], [10.069, 0.109, 22.541], [8.705, 7.273, 18.936], [10.014, 1.87, 24.492], [2.288, 0.108, 22.733], [3.798, 7.48, 14.98], [4.819, 7.099, 22.539], [7.541, 7.112, 22.743], [2.338, 8.709, 19.127], [8.84, 1.864, 20.965], [3.932, -0.384, 14.897], [4.812, 3.604, 22.531], [1.958, 1.862, 24.543], [0.835, 1.792, 20.436], [4.954, 0.116, 20.419], [9.024, 0.616, 18.935], [1.148, 2.735, 16.768], [10.071, 7.124, 22.548], [7.93, 5.119, 17.121], [7.535, 3.614, 22.731], [3.402, 5.356, 23.014], [7.205, 1.859, 24.543], [8.653, 5.362, 23.027], [0.814, 3.611, 24.121], [2.228, 5.317, 19.291], [4.817, 0.101, 22.536], [6.153, 8.808, 20.304], [4.767, 5.35, 24.493], [5.054, 7.072, 20.377], [3.687, 1.614, 12.012], [-0.351, 7.237, 20.419], [7.712, 5.487, 19.129], [4.763, 1.857, 24.49], [6.15, 5.287, 20.426], [5.083, 5.332, 16.904], [0.82, 7.112, 24.131], [0.815, 0.111, 24.126], [3.716, 3.878, 18.729], [3.404, 8.858, 23.02], [7.21, 5.355, 24.552], [8.648, 1.863, 23.018], [3.62, 5.315, 20.87], [10.02, 8.87, 24.512], [3.399, 1.858, 23.013], [1.034, 8.904, 20.699], [6.352, 7.003, 15.536], [3.678, 8.785, 20.826], [7.226, 8.842, 18.508], [0.096, 4.168, 15.824], [6.06, 3.606, 24.119], [-0.138, 0.064, 20.501], [8.657, 8.862, 23.032], [2.289, 7.11, 22.736], [4.864, 3.549, 20.412], [8.669, 3.533, 19.114], [8.907, 5.488, 20.815], [7.521, 1.931, 19.494], [6.517, 0.351, 18.946], [9.53, 6.34, 12.126], [4.967, 1.538, 16.654], [3.397, 1.825, 14.47], [8.658, 9.576, 16.968], [6.136, 3.172, 18.65], [5.974, 3.618, 15.437], [8.549, 0.393, 14.774], [10.326, 3.446, 14.125], [5.639, 9.121, 17.179], [4.753, 3.434, 17.049], [3.673, 6.977, 18.84], [5.806, 9.488, 13.192], [3.668, -0.091, 18.863], [6.945, 5.268, 15.636], [4.199, 8.604, 13.59], [3.053, 3.429, 16.201], [6.246, 7.015, 18.527], [0.583, 9.886, 18.419], [1.163, 2.217, 14.513], [6.281, 1.94, 20.885], [3.844, -0.075, 16.854], [1.017, 3.784, 18.515], [8.843, 2.473, 14.098]]}, "run_times": ["melt and quench of 2 cells with the learned potential PET-MAD, 64 runs (169 atoms): 3,051 to 6,367 s each on 4 vCPUs (AMD EPYC).", "r²SCAN relaxation, 128 runs (169 atoms): 98 to 828 s each on 16 vCPUs (AMD EPYC, Intel Xeon).", "HSE06 single point, 3 runs (169 atoms): 492 to 898 s each on 16 vCPUs (AMD EPYC, Intel Xeon)."]}